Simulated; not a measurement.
{"step": "IrF4* → IrF3* + F*", "face": "IrAl(110)", "about": "Part of a network of reactions for the thermal atomic layer deposition of IrAl on itself. The slab was cut from the crystal at rev-vdW-DF2's lattice (a = 3.006 Å), and is 6.5 Å thick, with its lowest 50% of atoms held and Al and Ir outermost. In rev-vdW-DF2 it had the lowest surface energy, by only 1 to 3%, of 8 endings of 5 low-index faces that aren't polar, each in its smallest cell, at chemical potentials midway between those of the film's equilibria with its two neighbouring solids. In rev-vdW-DF2's tests of this slab with Cl, CO and an adatom, a finer k-mesh than the energies' moved an energy of adsorption by up to 0.04 eV (2.2%), a wider cell (where the site was the same) by 0.02 eV (1.0%), and more held layers by 0.08 eV (4.1%), where the percentages are of those energies' mean size.", "method": "Plane-wave PAW DFT in our DFT code. rev-vdW-DF2 made the structures and vibrations, from starts that learned potentials proposed, and r²SCAN+rVV10, optB88-vdW and RPBE are single points on those structures. optB88-vdW is close kin to rev-vdW-DF2, so their agreement shows little, and RPBE has no dispersion, so it binds large fragments too weakly. A star marks what is adsorbed. Each fragment is alone in its cell on a clean face, where a film that grows is crowded and rough. Energies are electronic, with no zero-point energy unless they say so. The slab is Al32Ir32, with its lowest 32 atoms held, in a cell of 1.02 nm² by 22.5 Å, with a dipole correction. Its k-mesh is 2×2 shifted for structures and 3×3 for energies, which are extrapolated from a Gaussian smearing of 0.2 eV. Each energy had a search for lower electronic states. rev-vdW-DF2's also tested for a magnet, and the other methods have spin only where it found one. Wavenumbers are with the slab held still, so by the reduced mass the stretch of a bond to one of its atoms is too low, by up to about half where that atom is much the lighter. Reactants and products are each at their lowest found, and apart, from runs that aren't among those timed here. Atoms count as bonded within 1.22 times the sum of their covalent radii plus 0.1 Å, and hollows of different stacking aren't told apart.", "search": "The learned potential PET-MAD began 18 scans and 40 guesses with the bonds half made, and refined the lowest, which it also tried at 24 other places. Another learned potential climbed from 32 copies of the lowest tops. DFT tried 4 of the lowest paths, and a lower one may exist. Moves between sites and conformers are taken to be faster than the step. One calculator jumped between all these structures, which is the likely cause of any warning on its trajectory's energy.", "known_errors": ["Against 15 barriers of small molecules on Ru, Rh, Ir and NiAl, derived from measurements (three are those of functionals that match molecular beams, one of them RPBE), the mean absolute error was 0.41 eV (46% of the mean size) in rev-vdW-DF2, 0.50 (55%) in r²SCAN+rVV10, 0.35 (39%) in optB88-vdW and 0.16 (18%) in RPBE. On average rev-vdW-DF2 put the 7 from the gas 0.56 eV (77%) too low, the 5 splittings on the surface 0.29 eV (31%) too low and the 3 recombinations 0.28 eV (22%) too high. In rev-vdW-DF2, 29 differences between them of over 0.2 eV (0.87 on average) were 58% off, and 86% had the right sign. So rev-vdW-DF2 missed our pass mark (0.2 eV and 25%, with differences under 50% off and 85% right in sign). RPBE met it. Trends between faces are barely tested. No measured case had a halogen, a precursor or a large ligand, or was on Mo or a silicide.", "In all 26 whole reactions that were checked against tabulated enthalpies (of metal halides, carbonyls and RuO₄), all four methods put the way from the gaseous precursor to the film too far uphill, by a mean 1.6 to 1.9 eV a molecule (47% to 57% of the mean size). Their spread doesn't show this error, and how it's shared among the steps is unknown.", "A random 162 steps were searched again on PET-MAD alone, about three times as hard and from another seed. In rev-vdW-DF2 its top was over 0.1 eV lower (about 14% of a typical barrier) in 24, and that much higher in 11. Only 10 of the lower ones were converged saddles that lead to the products, and those were at most 0.5 eV lower.", "As a test of the program alone, VASP made r²SCAN+rVV10 single points on the same structures for 1099 steps of smaller fragments without spin. Its barriers differed from our DFT code's by a mean 0.004 eV (0.6% of their mean size), and by at most 0.03."], "outcome": "The top is a saddle that was converged on DFT's forces, with a negative curvature along its mode. DFT relaxations from its two sides gave the structures before and after it. Those could stop at 0.05 eV/Å, so either may be a shelf and no true minimum.", "top_above_the_reactants_eV": {"rev-vdW-DF2": 0.71, "r²SCAN+rVV10": 0.7, "optB88-vdW": 0.67, "RPBE": 0.59, "range": "0.12 eV, 18% of their mean size (0.04 eV without RPBE)"}, "reaction_energy_eV": {"rev-vdW-DF2": -0.25, "r²SCAN+rVV10": -0.14, "optB88-vdW": -0.13, "RPBE": -0.53, "range": "0.40 eV, 152% of their mean size (0.12 eV without RPBE)", "signs": "agree"}, "rates": {"about": "By transition-state theory, at kT/h over the highest in free energy of the top and the two sides, with no tunnelling, diffusion or count of equivalent paths. Where two fragments meet, a constant is per site, and is to be multiplied by both coverages. The adsorbate's atoms vibrate harmonically on a rigid slab, with imaginary modes and those under 50 cm⁻¹ raised to that, which understates the entropy of what is loosely bound.", "°C": [200, 300, 400], "forward": {"rev-vdW-DF2_zero_point_change_to_the_top_eV": -0.05, "rev-vdW-DF2_prefactor_over_the_top_at_300_°C_per_s": "6.8e+13", "log10_rate_constant_per_s": {"rev-vdW-DF2": [6.6, 7.9, 8.9], "r²SCAN+rVV10": [6.7, 8.0, 9.0], "optB88-vdW": [7.1, 8.3, 9.2], "RPBE": [7.9, 9.0, 9.8], "range": [1.3, 1.1, 0.9], "range_without_RPBE": [0.5, 0.4, 0.3]}}, "backward": {"rev-vdW-DF2_zero_point_change_to_the_top_eV": -0.04, "rev-vdW-DF2_prefactor_over_the_top_at_300_°C_per_s": "5.3e+12", "log10_rate_constant_per_s": {"rev-vdW-DF2": [2.8, 4.6, 5.8], "r²SCAN+rVV10": [4.1, 5.6, 6.7], "optB88-vdW": [4.6, 6.0, 7.1], "RPBE": [1.2, 3.2, 4.7], "range": [3.4, 2.8, 2.4], "range_without_RPBE": [1.8, 1.4, 1.3]}}}, "in_rev-vdW-DF2": {"apart": {"IrF4*": "Ir to 1 Ir; F to 1 Al (×4)", "IrF3*": "Ir to 2 Al and 2 Ir; F to 1 Al (×2)", "F*": "F to 1 Al"}, "along_the_path": {"before": {"eV_against_the_top_on_the_structures_mesh": -0.72, "parting_Ir1–F5_Å": 2.06, "bonded": "Ir to 1 Ir; F to 1 Al (×4)"}, "top": {"eV_against_the_top_on_the_structures_mesh": 0.0, "parting_Ir1–F5_Å": 3.17, "bonded": "Ir to 1 Al and 1 Ir; F to 1 Al (×4)"}, "after": {"eV_against_the_top_on_the_structures_mesh": -0.63, "parting_Ir1–F5_Å": 3.66, "bonded": "Ir to 1 Al and 2 Ir; F to 1 Al (×4)"}}, "at_the_top": {"bonds_to_the_slab_Å": {"Ir1–Ir(s)": [2.47], "Ir1–Al(s)": [3.1], "F2–Al(s)": [1.75], "F3–Al(s)": [1.85], "F4–Al(s)": [1.84], "F5–Al(s)": [1.78]}, "own_bonds_Å": {"Ir1–F3": 2.08, "Ir1–F4": 2.07}, "bader_charge_e": -2.61, "bader_charges_e": {"Ir1": 0.66, "F2": -0.83, "F3": -0.79, "F4": -0.78, "F5": -0.87}, "work_function_eV": {"clean": 5.22, "with_it": 5.53}, "d_band_centre_of_the_bonded_atoms_when_clean_eV": -1.69, "moment_of_the_cell_μB": 1.17, "largest_move_of_a_slab_atom_Å": 0.43, "wavenumbers_cm-1": "36 50 70 96 107 121 127 155 200 343 375 395 403 442 471", "structure_Å": "Ir1 0.00 0.00 2.15; F2 -2.43 -0.22 2.13; F3 0.69 -1.96 2.15; F4 -0.60 1.98 2.18; F5 2.90 1.08 1.46; Al(s) -2.55 -0.01 0.40; Ir(s) 0.08 0.03 -0.32; Al(s) 0.96 -2.44 0.38; Al(s) -0.80 2.51 0.42; Al(s) 2.72 -0.02 0.07"}}, "notes": ["Past the top further bonds part, to give IrF2* + 2 F*, so the path doesn't end at the equation's products, and any backward rate follows only from detailed balance."], "doubts": ["Some of these results are doubtful; see the notes after them."], "notes_on_the_results": {"doubts": ["On a rigid slab the saddle has no imaginary mode, so its lowest one is left out of the rates."]}, "run_times": ["a search for a fragment's poses with the learned potential PET-MAD (69 atoms): 146 s on 16 vCPUs (AMD EPYC).", "a search for a step's saddles with the learned potential PET-MAD (69 atoms): 628 s on 16 vCPUs (AMD EPYC).", "rev-vdW-DF2 search for a saddle and its ends in our DFT code, with the learned potential PET-MAD choosing the steps, 2 runs (69 atoms): 471 to 2,245 s each on 16 vCPUs (AMD EPYC).", "rev-vdW-DF2 relaxation of a slab in our DFT code (64 atoms): 18 s on 16 vCPUs (AMD EPYC).", "rev-vdW-DF2 single point on a slab in our DFT code, with a search for lower electronic states, 3 runs (64 to 69 atoms): 18 to 173 s each on 16 vCPUs (AMD EPYC).", "r²SCAN+rVV10 single point on a slab in our DFT code, with a search for lower electronic states, 2 runs (64 to 69 atoms): 67 to 201 s each on 16 vCPUs (AMD EPYC).", "optB88-vdW single point on a slab in our DFT code, with a search for lower electronic states, 2 runs (64 to 69 atoms): 24 to 119 s each on 16 vCPUs (AMD EPYC).", "RPBE single point on a slab in our DFT code, with a search for lower electronic states, 2 runs (64 to 69 atoms): 18 to 81 s each on 16 vCPUs (AMD EPYC).", "searches for saddles and their ends with a learned potential, and not DFT (69 atoms): 20 s on one shared H100.", "rev-vdW-DF2 force constants of an adsorbate by finite differences in our DFT code (69 atoms): 431 s on 16 vCPUs (AMD EPYC)."]}